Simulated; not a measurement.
{"formula": "Sn4Sb2P", "space_group": "R-3m", "property": "Bader charges", "method": {"name": "r²SCAN+rVV10, with Bader's analysis of the density", "program": "our DFT code", "known_error": "In our tests on over 100 crystals, our DFT code's and VASP's mean charges of an element differed by 0.01 e in the median, and by about 0.3 e at most, in perchlorates, where our DFT code's match a calculation with all the electrons."}, "notes": ["Sites are numbered by element in the order of the structure's list, and are given only where an element's atoms differ by 0.05 e or more.", "A Bader charge is not an oxidation state: in a salt it's usually smaller, and in an alloy it also counts how the atoms share the space.", "Our own script averages the atoms' charges, and gives any maximum of the density on a bond between two like atoms of a non-metal or metalloid to those atoms.", "Electrons between the atoms, as in an electride, count as an atom's unless the density has a maximum there.", "The values leave out spin–orbit coupling."], "values": {"mean_charges_e": {"Sn": 0.45, "Sb": -0.43, "P": -0.95}, "charges_of_unlike_sites_e": {"Sn1": 0.25, "Sn2": 0.66}, "mean_basin_volumes_Å3": {"Sn": 25.2, "Sb": 31.4, "P": 25.3}}, "structure": {"cell": {"a": 4.212, "c": 36.912}, "sites": [["Sn", "6c", 0, 0, 0.1377], ["Sn", "6c", 0, 0, 0.2941], ["Sb", "6c", 0, 0, 0.4277], ["P", "3a", 0, 0, 0]], "relaxed_in": "r²SCAN+rVV10", "starting_structure": "a calculated one, made by putting other elements into a structure from the Materials Project or the Crystallography Open Database and relaxing it with the learned potential PET-OMat"}, "ground_state": {"method": "r²SCAN+rVV10", "program": "our DFT code", "energy_above_hull_meV_per_atom": 24, "magnetic_order": "none"}, "run_times": {"this_property": ["Our DFT code, r²SCAN+rVV10 single point with Bader charges (7 atoms, 578 k-points): 23 s on 4 vCPUs (AMD EPYC)."]}}